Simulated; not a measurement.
{"formula": "SnSi(PO4)2", "space_group": "C2/m", "property": "effective masses", "method": {"name": "r²SCAN without spin–orbit coupling or phonons, as the bare bands' conductivity masses, averaged over each edge's carriers at 300 K", "program": "The DFT code and BoltzTraP2 26.3.1", "known_error": "We have no test on bands as narrow as its holes', whose masses depend strongly on the functional, and whose real carriers often hop as small polarons, while in our tests the electrons' masses of 12 semiconductors were 8% off HSE06's."}, "notes": ["A carrier's mass is the harmonic mean over directions.", "The distance to the next band is the least at one k-point, among the states within 0.1 eV of the edge.", "Spin–orbit coupling on its heavy atoms can change the masses markedly.", "Coordinates of k are in the reciprocal axes of the conventional cell.", "The remaining notes are on the crystal's structure and ground state.", "The gap in r²SCAN is typically 20 to 30% too narrow, by our tests."], "caution": "Some of these results are doubtful; see the notes after them.", "structure": {"cell": {"a": 7.768, "b": 4.988, "c": 7.259, "beta": 93.33}, "sites": [["Sn", "2a", 0, 0, 0], ["Si", "2c", 0, 0, 0.5], ["P", "4i", 0.3625, 0, 0.7018], ["O", "4i", 0.2191, 0, 0.5504], ["O", "4i", 0.3076, 0, 0.8981], ["O", "8j", 0.0237, 0.2477, 0.3245]], "relaxed_in": "r²SCAN", "starting_structure": "a calculated one from the Alexandria database"}, "values": {"electron_mass_mₑ": 1.5, "electron_masses_by_direction_mₑ": {"along b": 1.3, "at 12° from c": 1.3, "at 12° from the normal to the bc plane": 2.2}, "electron_density_of_states_mass_mₑ": 2.7, "effective_density_of_conduction_states_at_300_K_per_cm3": 1.1e+20, "conduction_bottom_at": "zone-boundary point k = (0.5, 0.5, 0)", "distance_to_the_next_conduction_band_eV": 0.47, "hole_mass_mₑ": 3.6, "hole_masses_by_direction_mₑ": {"at 5° from c": 2.3, "along b": 3.3, "at 5° from the normal to the bc plane": 8.7}, "hole_density_of_states_mass_mₑ": 8.7, "effective_density_of_valence_states_at_300_K_per_cm3": 6.4e+20, "valence_top_at": "near k = (0.38, 0.49, −0.43)", "distance_to_the_next_valence_band_eV": 0.58}, "ground_state": {"method": "r²SCAN", "program": "dft", "energy_above_hull_meV_per_atom": 48, "magnetic_order": "none"}, "notes_on_the_results": {"notes": ["HSE06 puts the valence top at zone-boundary point k = (0.5, 0.5, −0.5), so the holes' masses may differ from these."]}, "run_times": {"this_property": ["r²SCAN single point with band energies, 2 runs (12 atoms, 75 k-points): 7 s (bands at 1 k-point) and 14 s (bands at 115 k-points) on 4 vCPUs (AMD EPYC).", "r²SCAN single point with band energies, 4 runs (12 atoms, 75 k-points): from 7 s (bands at 265 k-points) to 12 s (bands at 320 k-points) on 16 vCPUs (AMD EPYC), summing to 37 s.", "BoltzTraP2, band interpolation and Boltzmann transport (12 atoms, 4 bands, 638 irreducible k-points): 9 s on 4 vCPUs (AMD EPYC).", "Together these used 12 vCPU-minutes."]}}